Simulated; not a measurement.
{"formula": "Ta4Ru5Rh", "space_group": "C2/m", "property": "Mössbauer parameters", "of": {"nucleus": "99Ru"}, "method": {"name": "r²SCAN", "program": "dft", "known_error": "In our tests its isomer shifts missed 11 measured ones by 0.06 mm/s on average, of a range of 1.9."}, "notes": ["The parameters are for atoms at rest. Velocities are for the γ ray of 89.4 keV. The coupling is eQVzz, for the excited level's tabulated quadrupole moment Q of +231 mb (Stone, IAEA, INDC(NDS)-0833, 2021). A site's number counts its element's sites in the structure's order.", "The isomer shift is against Ru metal, from the density at the nucleus by a straight line that is fitted to the measured shifts of 11 sites. Four of those are complex ions, which we calculated in salts of our own choice. We haven't compared this nucleus's calculated couplings with measured ones.", "Spin–orbit coupling is left out, which can move the gradients at and beside Ta. In our tests it moved some heavy elements' by next to nothing, and Bi's in Bi₂Se₃ by over half."], "values": {"sites": {"Ru1": {"isomer_shift_mm_per_s": -0.07, "quadrupole_coupling_mm_per_s": 0.48, "Vzz_1e21_V_per_m2": 6.25, "asymmetry": 0.35, "Vzz_axis": "along b"}, "Ru2": {"isomer_shift_mm_per_s": -0.02, "quadrupole_coupling_mm_per_s": -0.3, "Vzz_1e21_V_per_m2": -3.92, "asymmetry": 0.02, "Vzz_axis": "towards a neighbouring Ru"}, "Ru3": {"isomer_shift_mm_per_s": -0.05, "quadrupole_coupling_mm_per_s": 0.25, "Vzz_1e21_V_per_m2": 3.23, "asymmetry": 0.74, "Vzz_axis": "at 82° to its shortest bond (to Ta)"}}, "mean_isomer_shift_mm_per_s": -0.04}, "structure": {"cell": {"a": 14.285, "b": 4.204, "c": 5.438, "beta": 110.05}, "sites": [["Ta", "4i", 0.1977, 0, 0.6308], ["Ta", "4i", 0.4152, 0, 0.1504], ["Ru", "2a", 0, 0, 0], ["Ru", "4i", 0.2051, 0, 0.1231], ["Ru", "4i", 0.3858, 0, 0.6412], ["Rh", "2c", 0, 0, 0.5]], "relaxed_in": "r²SCAN", "starting_structure": "a calculated one from the Alexandria database"}, "ground_state": {"method": "r²SCAN", "program": "dft", "energy_above_hull_meV_per_atom": 5, "magnetic_order": "none"}, "notes_on_the_results": {"notes": ["By Löwdin's projections, Ru1's d orbitals hold 7.29 electrons, and dxy + dx²−y² − (dxz + dyz)/2 − dz² is +0.05, with z along the axis of Vzz; Ru2's d orbitals hold 7.32 electrons, and dxy + dx²−y² − (dxz + dyz)/2 − dz² is −0.04, with z along the axis of Vzz; Ru3's d orbitals hold 7.35 electrons, and dxy + dx²−y² − (dxz + dyz)/2 − dz² is +0.05, with z along the axis of Vzz. These counts move charge from anions to cations, so they compare only between sites with like neighbours, and to about 0.03 electron. A positive imbalance makes Vzz more positive, but uneven p orbitals, which aren't counted, often outweigh it."]}, "run_times": {"this_property": ["r²SCAN single point with electric field gradients, 2 runs (10 atoms): 26 s (1,296 k-points) and 45 s (2,880 k-points) on 16 vCPUs (AMD EPYC).", "r²SCAN single point (10 atoms, 576 k-points): 15 s on 16 vCPUs (AMD EPYC).", "Together these used 23 vCPU-minutes."]}}